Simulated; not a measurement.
{"formula": "MgHfIrPd", "space_group": "F-43m", "property": "Mössbauer parameters", "of": {"nucleus": "193Ir"}, "method": {"name": "r²SCAN", "program": "dft", "known_error": "In our tests its isomer shifts missed 7 measured ones by 0.12 mm/s on average, of a range of 2.5, but none was in an alloy."}, "notes": ["The parameters are for atoms at rest. They are calculated with harder PAW data than usual. Velocities are for the γ ray of 73 keV.", "The isomer shift is against Ir metal, from the density at the nucleus by a straight line that is fitted to the measured shifts of 7 sites. So few sites make the known error itself unsure, and five of them are complex ions, which we calculated in salts of our own choice.", "The values leave out spin–orbit coupling."], "values": {"sites": {"Ir": {"isomer_shift_mm_per_s": 1.51, "quadrupole_splitting_mm_per_s": 0}}}, "structure": {"cell": {"a": 6.412}, "sites": [["Mg", "4a", 0, 0, 0], ["Hf", "4b", 0.5, 0.5, 0.5], ["Ir", "4c", 0.25, 0.25, 0.25], ["Pd", "4d", 0.75, 0.75, 0.75]], "relaxed_in": "r²SCAN", "starting_structure": "a calculated one from the Alexandria database"}, "ground_state": {"method": "r²SCAN", "program": "dft", "energy_above_hull_meV_per_atom": 66, "magnetic_order": "none"}, "notes_on_the_results": {"notes": ["By Löwdin's projections, Ir's d orbitals hold 8.26 electrons. These counts move charge from anions to cations, so they compare only between sites with like neighbours, and to about 0.03 electron."]}, "run_times": {"this_property": ["r²SCAN single point with electric field gradients, 2 runs (4 atoms, 800 eV cutoff): 58 s (18×18×18 k-mesh) and 2.0 min (25×25×25 k-mesh) on 4 vCPUs (AMD EPYC).", "r²SCAN single point (4 atoms, 15×15×15 k-mesh): 13 s on 4 vCPUs (AMD EPYC).", "Together these used 13 vCPU-minutes."]}}